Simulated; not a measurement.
{"formula": "Li2CO3", "space_group": "C2/c", "property": "relaxed structure and ground state", "method": {"name": "r²SCAN+D3", "program": "dft", "in_general": "The crystal is relaxed with density functional theory in a plane-wave PAW code, using r²SCAN+D3, with spin. That is r²SCAN, a meta-GGA functional, with the D3(BJ) correction for dispersion forces. DFT starts from a learned potential's guess (PET-MAD or PET-OMat) where that lies near the starting structure, and from the starting structure too where the guess goes far. A few collinear magnetic orders are tried wherever a moment survives, and the relaxation keeps the starting symmetry unless such an order lowers it. All this is at 0 K, for perfectly ordered crystals, without zero-point energy, spin–orbit coupling or a Hubbard U. D3 adds an attraction between pairs of atoms, whose strength goes by their elements and their numbers of neighbours. It is used with Becke–Johnson damping and without its three-body term. D4 has one, but its pair terms differ too, since they depend on charges and have other fitted numbers. In the binding between layers, chains or molecules, that difference outweighed the triples in about half of 38 crystals that we compared. For some elements the pairs' strength can change abruptly with the number of neighbours, which put steps of up to 75 meV per atom in the energies of their measured crystals as we scaled the cells. Such steps turned up with Cr, Mn, Fe, Co, Ni, Ge, Mo, Tc, Ru, Pd, In, Sn, W, Re, Tl and Pb, though seldom with some of them."}, "values": {"volume_Å3_per_atom": 9.42, "density_g_per_cm3": 2.17, "formation_energy_eV_per_atom": -2.05, "band_gap_eV": 5.83, "least_direct_gap_eV": 5.95, "magnetic_order": "none"}, "structure": {"cell": {"a": 8.314, "b": 4.955, "c": 6.04, "beta": 114.67}, "sites": [["Li", "8f", 0.1961, 0.0543, 0.3337], ["C", "4e", 0, 0.5673, 0.25], ["O", "4e", 0, 0.824, 0.25], ["O", "8f", 0.1468, 0.4362, 0.3121]], "relaxed_in": "r²SCAN+D3", "starting_structure": "a measured one from the Crystallography Open Database", "before_relaxation": {"space_group": "C2/c", "cell": {"a": 8.353, "b": 4.974, "c": 6.189, "beta": 114.68}, "sites": [["Li", "8f", 0.1955, 0.0557, 0.3312], ["C", "4e", 0, 0.5676, 0.25], ["O", "4e", 0, 0.8231, 0.25], ["O", "8f", 0.1468, 0.4366, 0.3136]]}}, "measured": ["Measured at an unlisted temperature: a = 8.353 Å, b = 4.974 Å, c = 6.189 Å and β = 114.68° (Idemoto et al., Journal of Physics and Chemistry of Solids, 1998; COD 9009642). The relaxed volume is 3.2% smaller. In the measured cell, the relaxed fractional coordinates put every atom within 0.02 Å of its measured place."], "notes_on_the_results": {"notes": ["Relaxed Li₂CO₃: space group C2/c, 12 atoms in the primitive cell, 9.42 Å³ per atom, 2.17 g/cm³", "Neighbours: Li has 4 O at 1.88 to 1.99 Å [LiO₄ tetrahedron, angles 94 to 116°]. C has 3 O (1 at 1.27 and 2 at 1.29 Å). O1 has 1 C at 1.27 Å and 2 Li at 1.88 Å. O2 has 1 C at 1.29 Å and 3 Li (1 at 1.93, 1 at 1.94 and 1 at 1.99 Å). The shortest Li–Li distance is 2.66 Å.", "Formation energy: −2.050 eV per atom, from bcc Li (space group Im-3m), graphite (space group P6_3/mmc) and O₂ molecules.", "Magnetism: no moments survive from a start with parallel spins.", "Band gap (r²SCAN+D3): 5.83 eV, indirect, from a point near k = (0, 0.66, 0) to Γ. The least direct gap is 5.95 eV, at Γ. Here k is in the reciprocal axes of the conventional cell."]}, "run_times": {"this_calculation": ["r²SCAN+D3 single point, 2 runs (12 atoms): 6 s (320 k-points) and 10 s (72 k-points, spin-polarised) on 4 vCPUs (AMD EPYC).", "r²SCAN+D3 relaxation (12 atoms, 72 k-points, 7 steps): 12 s on 4 vCPUs (AMD EPYC).", "r²SCAN+D3 single point with band energies (12 atoms, 72 k-points, bands at 181 k-points): 3 s on 16 vCPUs (AMD EPYC).", "r²SCAN+D3 single point with band energies, 2 runs (12 atoms, 72 k-points): 3 s (bands at 34 k-points) and 4 s (bands at 44 k-points) on 4 vCPUs (AMD EPYC).", "s-dftd3, D3 dispersion energies at several volumes (12 atoms): 2 s on 4 vCPUs (AMD EPYC).", "Together these used 3.3 vCPU-minutes."]}}